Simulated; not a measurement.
{"formula": "NiPt15Zn4", "space_group": "P4/mmm", "property": "Bader charges", "method": {"name": "r²SCAN, with Bader's analysis of the density", "program": "our DFT code", "known_error": "In our tests on over 100 crystals, our DFT code's and VASP's mean charges of an element differed by 0.01 e in the median, and by about 0.3 e at most, in perchlorates, where our DFT code's match a calculation with all the electrons."}, "notes": ["Sites are numbered by element in the order of the structure's list, and are given only where an element's atoms differ by 0.05 e or more.", "A Bader charge is not an oxidation state: in a salt it's usually smaller, and in an alloy it also counts how the atoms share the space.", "Our own script averages the atoms' charges, and gives any maximum of the density on a bond between two like atoms of a non-metal or metalloid to those atoms.", "Electrons between the atoms, as in an electride, count as an atom's unless the density has a maximum there.", "The values leave out spin–orbit coupling.", "The remaining notes are on the crystal's structure and ground state.", "r²SCAN can give a metal moments that are too large, or that the real one lacks, and can choose the wrong order."], "values": {"mean_charges_e": {"Ni": 0.56, "Pt": -0.25, "Zn": 0.81}, "charges_of_unlike_sites_e": {"Pt1": -0.18, "Pt2": -0.27, "Pt3": -0.27, "Pt4": -0.27, "Pt5": -0.23, "Pt6": -0.27}, "mean_basin_volumes_Å3": {"Ni": 9.9, "Pt": 16.3, "Zn": 9.7}}, "structure": {"cell": {"a": 3.887, "c": 19.424}, "sites": [["Ni", "1a", 0, 0, 0], ["Pt", "1c", 0.5, 0.5, 0], ["Pt", "2e", 0, 0.5, 0.5], ["Pt", "2h", 0.5, 0.5, 0.1981], ["Pt", "2h", 0.5, 0.5, 0.3992], ["Pt", "4i", 0, 0.5, 0.0978], ["Pt", "4i", 0, 0.5, 0.2989], ["Zn", "2g", 0, 0, 0.1992], ["Zn", "2g", 0, 0, 0.3997]], "relaxed_in": "r²SCAN", "starting_structure": "a calculated one from the Alexandria database"}, "ground_state": {"method": "r²SCAN", "program": "our DFT code", "energy_above_hull_meV_per_atom": 2, "magnetic_order": "antiferromagnetic"}, "run_times": {"this_property": ["Our DFT code, r²SCAN single point with Bader charges (40 atoms, 256 k-points, spin-polarised): 6.5 min on 16 vCPUs (AMD EPYC)."]}}